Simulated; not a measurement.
{"formula": "Co(VO)2(PO4)2", "space_group": "P2_1/c", "property": "infrared spectrum", "method": {"name": "r²SCAN+U (U = 2.3 eV on Co and 1 eV on V), from the harmonic vibrations at Γ and the Born charges, with those charges from Berry phases, and with the electronic permittivity in HSE06", "program": "dft", "known_error": "In our tests of r²SCAN on 200 measured infrared and Raman lines of 41 crystals, half of the frequencies were within 1.6% and nine in ten within 7%, soft ones worst, but no intensity was compared with a measurement; none of those tests was on a magnet."}, "notes": ["In our tests HSE06's electronic permittivity was 5% below the measured one in MnO, and 7 to 25% below PBEsol+U's in four oxides.", "By symmetry, the optical modes are 21Ag + 21Bg, seen in Raman spectra alone; and 23Au + 22Bu, seen in infrared spectra alone.", "Only a few kinds of bond are examined in naming a mode's motion, so it may also stretch others.", "The magnetic order has less symmetry than the atoms, and the modes are averaged over its domains, so any splitting that it causes is left out.", "The lines are at their harmonic, transverse frequencies. Stability away from Γ wasn't calculated. Intensities are areas, averaged over directions and for a mole of the formula as it's written. A relative one has the largest as 100, and is null where symmetry forbids the line. Brackets give the direction of the field that is absorbed. Only the main shares of the kinetic energy are given.", "The remaining notes are on the crystal's structure and ground state.", "In our tests on oxides, the gap in r²SCAN with a U missed measured ones by 0.5 eV on average, and was about as often too wide as too narrow.", "r²SCAN+U can choose the wrong magnetic order, or give one to a crystal that really has none."], "values": {"infrared_active_lines": 45, "strongest_line_cm-1": 797, "its_intensity_km_per_mol": 3521, "total_intensity_km_per_mol": 17653, "highest_polar_longitudinal_frequency_cm-1": 1235, "lines": [{"frequency_cm-1": 92, "symmetry": "Bg", "relative_intensity": null, "raman_active": true, "kinetic_energy": "O 91%"}, {"frequency_cm-1": 121, "symmetry": "Au (∥ b)", "relative_intensity": 0, "raman_active": false, "kinetic_energy": "Co 50%, O 40%"}, {"frequency_cm-1": 122, "symmetry": "Ag", "relative_intensity": null, "raman_active": true, "kinetic_energy": "O 89%"}, {"frequency_cm-1": 134, "symmetry": "Au (∥ b)", "relative_intensity": 0, "raman_active": false, "kinetic_energy": "Co 47%, O 39%"}, {"frequency_cm-1": 142, "symmetry": "Au (∥ b)", "relative_intensity": 0, "raman_active": false, "kinetic_energy": "O 49%, V 24%, Co 20%"}, {"frequency_cm-1": 147, "symmetry": "Bg", "relative_intensity": null, "raman_active": true, "kinetic_energy": "O 68%, V 21%"}, {"frequency_cm-1": 150, "symmetry": "Bu (⊥ b)", "relative_intensity": 0, "raman_active": false, "kinetic_energy": "O 51%, V 24%, Co 22%"}, {"frequency_cm-1": 152, "symmetry": "Ag", "relative_intensity": null, "raman_active": true, "kinetic_energy": "O 55%, V 29%, P 16%"}, {"frequency_cm-1": 155, "symmetry": "Ag", "relative_intensity": null, "raman_active": true, "kinetic_energy": "O 54%, V 38%"}, {"frequency_cm-1": 164, "symmetry": "Bu (⊥ b)", "relative_intensity": 4, "raman_active": false, "kinetic_energy": "Co 50%, O 45%"}, {"frequency_cm-1": 182, "symmetry": "Bg", "relative_intensity": null, "raman_active": true, "kinetic_energy": "O 84%"}, {"frequency_cm-1": 185, "symmetry": "Bu (⊥ b)", "relative_intensity": 1, "raman_active": false, "kinetic_energy": "Co 69%, O 21%"}, {"frequency_cm-1": 188, "symmetry": "Au (∥ b)", "relative_intensity": 0, "raman_active": false, "kinetic_energy": "O 55%, Co 36%"}, {"frequency_cm-1": 191, "symmetry": "Ag", "relative_intensity": null, "raman_active": true, "kinetic_energy": "O 50%, V 38%"}, {"frequency_cm-1": 203, "symmetry": "Bg", "relative_intensity": null, "raman_active": true, "kinetic_energy": "O 67%, P 19%"}, {"frequency_cm-1": 214, "symmetry": "Bu (⊥ b)", "relative_intensity": 0, "raman_active": false, "kinetic_energy": "O 74%, Co 21%"}, {"frequency_cm-1": 215, "symmetry": "Ag", "relative_intensity": null, "raman_active": true, "kinetic_energy": "O 76%, P 19%"}, {"frequency_cm-1": 217, "symmetry": "Au (∥ b)", "relative_intensity": 0, "raman_active": false, "kinetic_energy": "O 71%"}, {"frequency_cm-1": 224, "symmetry": "Bu (⊥ b)", "relative_intensity": 3, "raman_active": false, "kinetic_energy": "O 43%, Co 25%, V 22%"}, {"frequency_cm-1": 224, "symmetry": "Au (∥ b)", "relative_intensity": 0, "raman_active": false, "kinetic_energy": "O 48%, Co 39%"}, {"frequency_cm-1": 230, "symmetry": "Bg", "relative_intensity": null, "raman_active": true, "kinetic_energy": "O 70%, V 26%"}, {"frequency_cm-1": 252, "symmetry": "Bg", "relative_intensity": null, "raman_active": true, "kinetic_energy": "O 64%, V 32%"}, {"frequency_cm-1": 258, "symmetry": "Ag", "relative_intensity": null, "raman_active": true, "kinetic_energy": "O 91%"}, {"frequency_cm-1": 258, "symmetry": "Au (∥ b)", "relative_intensity": 0, "raman_active": false, "kinetic_energy": "O 58%, V 20%, Co 18%"}, {"frequency_cm-1": 263, "symmetry": "Ag", "relative_intensity": null, "raman_active": true, "kinetic_energy": "O 51%, V 47%"}, {"frequency_cm-1": 269, "symmetry": "Bu (⊥ b)", "relative_intensity": 0, "raman_active": false, "kinetic_energy": "O 50%, Co 27%, V 15%"}, {"frequency_cm-1": 280, "symmetry": "Bg", "relative_intensity": null, "raman_active": true, "kinetic_energy": "O 62%, V 27%"}, {"frequency_cm-1": 284, "symmetry": "Bu (⊥ b)", "relative_intensity": 0, "raman_active": false, "kinetic_energy": "O 72%"}, {"frequency_cm-1": 290, "symmetry": "Au (∥ b)", "relative_intensity": 0, "raman_active": false, "kinetic_energy": "O 65%, V 21%"}, {"frequency_cm-1": 299, "symmetry": "Bu (⊥ b)", "relative_intensity": 2, "raman_active": false, "kinetic_energy": "O 68%, V 24%"}, {"frequency_cm-1": 310, "symmetry": "Au (∥ b)", "relative_intensity": 2, "raman_active": false, "kinetic_energy": "O 83%"}, {"frequency_cm-1": 314, "symmetry": "Bg", "relative_intensity": null, "raman_active": true, "kinetic_energy": "O 70%, P 17%"}, {"frequency_cm-1": 315, "symmetry": "Ag", "relative_intensity": null, "raman_active": true, "kinetic_energy": "O 64%, P 19%, V 17%"}, {"frequency_cm-1": 315, "symmetry": "Au (∥ b)", "relative_intensity": 5, "raman_active": false, "kinetic_energy": "O 43%, V 40%"}, {"frequency_cm-1": 316, "symmetry": "Bu (⊥ b)", "relative_intensity": 6, "raman_active": false, "kinetic_energy": "O 61%, V 23%"}, {"frequency_cm-1": 333, "symmetry": "Ag", "relative_intensity": null, "raman_active": true, "kinetic_energy": "O 76%, V 21%"}, {"frequency_cm-1": 341, "symmetry": "Bu (⊥ b)", "relative_intensity": 10, "raman_active": false, "kinetic_energy": "O 72%, V 18%"}, {"frequency_cm-1": 344, "symmetry": "Bg", "relative_intensity": null, "raman_active": true, "kinetic_energy": "O 69%, V 30%"}, {"frequency_cm-1": 356, "symmetry": "Ag", "relative_intensity": null, "raman_active": true, "kinetic_energy": "O 81%"}, {"frequency_cm-1": 359, "symmetry": "Bu (⊥ b)", "relative_intensity": 17, "raman_active": false, "kinetic_energy": "O 69%, V 23%"}, {"frequency_cm-1": 361, "symmetry": "Au (∥ b)", "relative_intensity": 0, "raman_active": false, "kinetic_energy": "O 83%"}, {"frequency_cm-1": 365, "symmetry": "Bu (⊥ b)", "relative_intensity": 7, "raman_active": false, "kinetic_energy": "O 86%"}, {"frequency_cm-1": 374, "symmetry": "Bg", "relative_intensity": null, "raman_active": true, "kinetic_energy": "O 79%, V 17%"}, {"frequency_cm-1": 383, "symmetry": "Ag", "relative_intensity": null, "raman_active": true, "kinetic_energy": "O 91%"}, {"frequency_cm-1": 384, "symmetry": "Au (∥ b)", "relative_intensity": 0, "raman_active": false, "kinetic_energy": "O 71%, Co 22%"}, {"frequency_cm-1": 401, "symmetry": "Bg", "relative_intensity": null, "raman_active": true, "kinetic_energy": "O 54%, V 46%"}, {"frequency_cm-1": 406, "symmetry": "Bg", "relative_intensity": null, "raman_active": true, "kinetic_energy": "O 81%"}, {"frequency_cm-1": 414, "symmetry": "Au (∥ b)", "relative_intensity": 27, "raman_active": false, "kinetic_energy": "V 56%, O 37%"}, {"frequency_cm-1": 415, "symmetry": "Ag", "relative_intensity": null, "raman_active": true, "kinetic_energy": "O 74%, V 25%"}, {"frequency_cm-1": 417, "symmetry": "Bu (⊥ b)", "relative_intensity": 27, "raman_active": false, "kinetic_energy": "O 72%, V 24%"}, {"frequency_cm-1": 442, "symmetry": "Au (∥ b)", "relative_intensity": 3, "raman_active": false, "kinetic_energy": "O 78%, V 17%"}, {"frequency_cm-1": 448, "symmetry": "Ag", "relative_intensity": null, "raman_active": true, "kinetic_energy": "O 89%"}, {"frequency_cm-1": 462, "symmetry": "Au (∥ b)", "relative_intensity": 4, "raman_active": false, "kinetic_energy": "O 79%, P 16%"}, {"frequency_cm-1": 473, "symmetry": "Bg", "relative_intensity": null, "raman_active": true, "kinetic_energy": "O 79%"}, {"frequency_cm-1": 487, "symmetry": "Bu (⊥ b)", "relative_intensity": 6, "raman_active": false, "kinetic_energy": "O 79%"}, {"frequency_cm-1": 526, "symmetry": "Au (∥ b)", "relative_intensity": 1, "raman_active": false, "kinetic_energy": "O 66%, P 31%"}, {"frequency_cm-1": 559, "symmetry": "Bu (⊥ b)", "relative_intensity": 0, "raman_active": false, "kinetic_energy": "O 58%, P 30%"}, {"frequency_cm-1": 561, "symmetry": "Bg", "relative_intensity": null, "raman_active": true, "kinetic_energy": "O 69%, P 31%"}, {"frequency_cm-1": 569, "symmetry": "Ag", "relative_intensity": null, "raman_active": true, "kinetic_energy": "O 64%, P 26%"}, {"frequency_cm-1": 605, "symmetry": "Bu (⊥ b)", "relative_intensity": 3, "raman_active": false, "kinetic_energy": "O 62%, P 32%"}, {"frequency_cm-1": 605, "symmetry": "Ag", "relative_intensity": null, "raman_active": true, "kinetic_energy": "O 61%, P 29%"}, {"frequency_cm-1": 614, "symmetry": "Ag", "relative_intensity": null, "raman_active": true, "kinetic_energy": "O 68%, P 28%"}, {"frequency_cm-1": 616, "symmetry": "Bg", "relative_intensity": null, "raman_active": true, "kinetic_energy": "O 71%, P 28%"}, {"frequency_cm-1": 619, "symmetry": "Au (∥ b)", "relative_intensity": 0, "raman_active": false, "kinetic_energy": "O 68%, P 30%"}, {"frequency_cm-1": 623, "symmetry": "Bu (⊥ b)", "relative_intensity": 0, "raman_active": false, "kinetic_energy": "O 66%, P 25%"}, {"frequency_cm-1": 628, "symmetry": "Au (∥ b)", "relative_intensity": 2, "raman_active": false, "kinetic_energy": "O 62%, P 27%"}, {"frequency_cm-1": 642, "symmetry": "Bg", "relative_intensity": null, "raman_active": true, "kinetic_energy": "O 65%, P 23%"}, {"frequency_cm-1": 795, "symmetry": "Ag", "relative_intensity": null, "raman_active": true, "kinetic_energy": "O 80%, V 17%"}, {"frequency_cm-1": 797, "symmetry": "Bu (⊥ b)", "relative_intensity": 100, "raman_active": false, "kinetic_energy": "O 81%, V 18%"}, {"frequency_cm-1": 891, "symmetry": "Bg", "relative_intensity": null, "raman_active": true, "kinetic_energy": "O 69%, V 22%"}, {"frequency_cm-1": 896, "symmetry": "Au (∥ b)", "relative_intensity": 4, "raman_active": false, "kinetic_energy": "O 72%, V 22%"}, {"frequency_cm-1": 937, "symmetry": "Ag", "relative_intensity": null, "raman_active": true, "kinetic_energy": "O 61%, P 38%", "motion": "stretches P–O"}, {"frequency_cm-1": 948, "symmetry": "Au (∥ b)", "relative_intensity": 36, "raman_active": false, "kinetic_energy": "O 62%, P 38%", "motion": "stretches P–O"}, {"frequency_cm-1": 964, "symmetry": "Bg", "relative_intensity": null, "raman_active": true, "kinetic_energy": "O 74%, P 25%", "motion": "stretches P–O"}, {"frequency_cm-1": 967, "symmetry": "Bu (⊥ b)", "relative_intensity": 45, "raman_active": false, "kinetic_energy": "O 72%, P 28%", "motion": "stretches P–O"}, {"frequency_cm-1": 981, "symmetry": "Bu (⊥ b)", "relative_intensity": 60, "raman_active": false, "kinetic_energy": "O 64%, P 35%", "motion": "stretches P–O"}, {"frequency_cm-1": 1002, "symmetry": "Ag", "relative_intensity": null, "raman_active": true, "kinetic_energy": "O 76%, P 22%", "motion": "stretches P–O"}, {"frequency_cm-1": 1021, "symmetry": "Au (∥ b)", "relative_intensity": 0, "raman_active": false, "kinetic_energy": "O 90%", "motion": "stretches P–O"}, {"frequency_cm-1": 1027, "symmetry": "Bg", "relative_intensity": null, "raman_active": true, "kinetic_energy": "O 66%, P 31%", "motion": "stretches P–O"}, {"frequency_cm-1": 1064, "symmetry": "Au (∥ b)", "relative_intensity": 54, "raman_active": false, "kinetic_energy": "O 62%, P 37%", "motion": "stretches P–O"}, {"frequency_cm-1": 1067, "symmetry": "Bu (⊥ b)", "relative_intensity": 36, "raman_active": false, "kinetic_energy": "O 88%", "motion": "stretches P–O"}, {"frequency_cm-1": 1067, "symmetry": "Ag", "relative_intensity": null, "raman_active": true, "kinetic_energy": "O 63%, P 37%", "motion": "stretches P–O"}, {"frequency_cm-1": 1072, "symmetry": "Bg", "relative_intensity": null, "raman_active": true, "kinetic_energy": "O 86%", "motion": "stretches P–O"}, {"frequency_cm-1": 1086, "symmetry": "Ag", "relative_intensity": null, "raman_active": true, "kinetic_energy": "O 85%", "motion": "stretches P–O"}, {"frequency_cm-1": 1137, "symmetry": "Au (∥ b)", "relative_intensity": 4, "raman_active": false, "kinetic_energy": "O 74%, P 25%", "motion": "stretches P–O"}, {"frequency_cm-1": 1147, "symmetry": "Bg", "relative_intensity": null, "raman_active": true, "kinetic_energy": "O 66%, P 34%", "motion": "stretches P–O"}, {"frequency_cm-1": 1164, "symmetry": "Bu (⊥ b)", "relative_intensity": 27, "raman_active": false, "kinetic_energy": "O 65%, P 35%", "motion": "stretches P–O"}]}, "structure": {"cell": {"a": 7.289, "b": 7.304, "c": 7.356, "beta": 119.97}, "sites": [["Co", "2a", 0, 0, 0], ["V", "4e", 0.2623, 0.2228, 0.4611], ["P", "4e", 0.252, 0.6234, 0.249], ["O", "4e", 0.0538, 0.7489, 0.1452], ["O", "4e", 0.2274, 0.0027, 0.9058], ["O", "4e", 0.2358, 0.1609, 0.2328], ["O", "4e", 0.2658, 0.5083, 0.0849], ["O", "4e", 0.4406, 0.7512, 0.3601]], "relaxed_in": "r²SCAN+U (U = 2.3 eV on Co and 1 eV on V)", "starting_structure": "a calculated one from the Materials Project"}, "ground_state": {"method": "r²SCAN+U", "program": "dft", "energy_above_hull_meV_per_atom": 0, "magnetic_order": "antiferromagnetic"}, "notes_on_the_results": {"notes": ["The Born charges, as means over directions and each element's atoms, are 2.33 for Co, 4.54 for V, 4.60 for P and −2.06 for O. A line's dipole needn't follow from the mean Born charges, since their principal values run from 3.46 to 5.66 for V and from −4.42 to −0.74 for O."]}, "run_times": {"this_property": ["r²SCAN+U finite-difference Γ-point phonons with their ground state (60 atoms, 24 k-points, spin-polarised): 1.8 h on 16 vCPUs (AMD EPYC).", "r²SCAN+U single point with Berry-phase polarisation, 91 runs (60 atoms, 48 k-points, spin-polarised): 9.4 to 27 min each on 16 vCPUs (AMD EPYC), summing to 28 h.", "HSE06 single point (60 atoms, 8 k-points, spin-polarised): 63 min on 16 vCPUs (AMD EPYC).", "HSE06 DFPT permittivity and Born charges with their ground state (60 atoms, 8 k-points, further k-points of its own for the field's response, spin-polarised): 17 min on 32 vCPUs (AMD EPYC).", "Together these used 507 vCPU-hours."]}}